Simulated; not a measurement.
{"material": "Cu₇In₃ with Bi on 4 of 12 In sites", "family": "alloyed compounds of solder joints and wire bonds", "design": {"compound": "Cu7In3", "pad_additive": "none", "pad_percent": 10, "solder_additive": "Bi", "solder_percent": 30}, "formula": "Cu7In2Bi", "started_from": "a measured structure of the plain compound (Koster et al., Acta Crystallographica B 36, 3094, 1980; Crystallography Open Database 2106156)", "space_group_of_that_start": "P-1", "method": "r²SCAN, at 0 K, with the cell and atoms relaxed and without spin–orbit coupling", "check_against_measurements": {"summary": "For plain compounds the change of volume passed its check against diffraction, where differences between two missed by 1.6 percentage points (root mean square, 106 crystals), or 2.1 for those of Fe and Co (19). So did an additive's effect on it in alloys without Fe or Co, missing by 0.8 in 10 series. The heat was compared with calorimetry on 52 crystals, and on 11 additions, whose effects it missed by 3.7 kJ for each mole of atoms, against a bar of 2.5, and the energy above rivals is unchecked.", "properties": {"change of volume": {"bar": "missed, with an error in an additive's effect of 1.01 percentage points in alloys with Fe or Co, the only ones that missed, against a bar of 1 and 1.7 for predicting no change", "least_change_taken_as_resolved": "2.2 percentage points"}, "heat of reaction": {"bar": "missed, with an error in a change of 11 kJ for each mole of atoms, against a bar of 8 and 27 for predicting no change", "least_change_taken_as_resolved": "11.1 kJ/mol of atoms"}}}, "warnings": "The compound is in the lowest of the ordered structures that were tried, which isn't always the one that is known, and it may form only when hot or under pressure. Most measured compounds of Cu, Ni, Fe and Co give out more heat than is calculated, so a positive heat needn't mean that one doesn't form. The rivals are the elements and a list of binary compounds, calculated in the same way, with no solid solutions or ternary compounds. Phonons aren't tested.", "volume_change_on_forming_from_the_solid_elements_percent": -10.17, "heat_of_formation_kJ_per_mole_of_atoms": 5.04, "energy_above_its_rivals_kJ_per_mole_of_atoms": 7.48, "rivals_lowest_mixture_by_shares_of_the_atoms": {"Cu": 0.233, "Bi": 0.1, "Cu7In3": 0.667}, "largest_move_of_an_atom_on_relaxing_angstrom": 0.31, "largest_strain_of_the_cells_shape_percent": 2.0, "passes_the_test_of_stability": false, "test_of_stability": "On relaxing, no atom moves by over 0.6 Å and the cell's shape strains by at most 12%. The crystal also lies at most 5 kJ for each mole of atoms above its rivals, or, if the compound without additives already lies above its own rivals, at most 5 kJ more than that.", "volume_cubic_angstrom_per_atom": 15.224, "density_g_per_cm3": 9.636, "structure_before_relaxing": {"cell_angstrom": [[6.8097, 0.0, 0.0], [0.0355, 9.2423, 0.0], [1.2713, 2.9448, 9.6819]], "symbols": ["Cu", "Cu", "Cu", "Cu", "Cu", "Cu", "Cu", "Cu", "Cu", "Cu", "Cu", "Cu", "Cu", "Cu", "Cu", "Cu", "Cu", "Cu", "Cu", "Cu", "Cu", "Cu", "Cu", "Cu", "Cu", "Cu", "Cu", "Cu", "In", "In", "In", "In", "In", "In", "Bi", "Bi", "Bi", "Bi", "In", "In"], "fractional_positions": [[0.0, 0.0, 0.0], [0.0, 0.0, 0.5], [0.033, 0.981, 0.251], [0.967, 0.019, 0.749], [0.069, 0.765, 0.915], [0.931, 0.235, 0.085], [0.144, 0.24, 0.287], [0.856, 0.76, 0.713], [0.153, 0.572, 0.772], [0.847, 0.428, 0.228], [0.157, 0.541, 0.304], [0.843, 0.459, 0.696], [0.227, 0.45, 0.563], [0.773, 0.55, 0.437], [0.245, 0.857, 0.664], [0.755, 0.143, 0.336], [0.273, 0.15, 0.582], [0.727, 0.85, 0.418], [0.304, 0.145, 0.061], [0.696, 0.855, 0.939], [0.339, 0.002, 0.838], [0.661, 0.998, 0.162], [0.444, 0.706, 0.866], [0.556, 0.294, 0.134], [0.461, 0.694, 0.346], [0.539, 0.306, 0.654], [0.471, 0.413, 0.866], [0.529, 0.587, 0.134], [0.079, 0.72, 0.482], [0.921, 0.28, 0.518], [0.142, 0.265, 0.817], [0.858, 0.735, 0.183], [0.207, 0.472, 0.056], [0.793, 0.528, 0.944], [0.322, 0.836, 0.104], [0.678, 0.164, 0.896], [0.382, 0.006, 0.366], [0.618, 0.994, 0.634], [0.482, 0.364, 0.379], [0.518, 0.636, 0.621]]}, "structure_after_relaxing": {"cell_angstrom": [[6.8872, -0.1013, -0.0178], [-0.1017, 9.1639, -0.0421], [1.2156, 2.8582, 9.634]], "symbols": ["Cu", "Cu", "Cu", "Cu", "Cu", "Cu", "Cu", "Cu", "Cu", "Cu", "Cu", "Cu", "Cu", "Cu", "Cu", "Cu", "Cu", "Cu", "Cu", "Cu", "Cu", "Cu", "Cu", "Cu", "Cu", "Cu", "Cu", "Cu", "In", "In", "In", "In", "In", "In", "Bi", "Bi", "Bi", "Bi", "In", "In"], "fractional_positions": [[0.0, 0.0, 0.0], [0.0, 0.0, 0.5], [0.02222, 0.99109, 0.24911], [0.97778, 0.00891, 0.75089], [0.07337, 0.76169, 0.91573], [0.92663, 0.23831, 0.08427], [0.12348, 0.24722, 0.28741], [0.87652, 0.75278, 0.71259], [0.15868, 0.57199, 0.77324], [0.84132, 0.42801, 0.22676], [0.14444, 0.53143, 0.31291], [0.85556, 0.46857, 0.68709], [0.23322, 0.45217, 0.56253], [0.76678, 0.54783, 0.43747], [0.23313, 0.8544, 0.66532], [0.76687, 0.1456, 0.33468], [0.2603, 0.15925, 0.58767], [0.7397, 0.84075, 0.41233], [0.27542, 0.17064, 0.06309], [0.72458, 0.82936, 0.93691], [0.30702, -0.00031, 0.83582], [0.69298, 1.00031, 0.16418], [0.43171, 0.70529, 0.87139], [0.56829, 0.29471, 0.12861], [0.45651, 0.66493, 0.36067], [0.54349, 0.33507, 0.63933], [0.45875, 0.42304, 0.8693], [0.54125, 0.57696, 0.1307], [0.08109, 0.71638, 0.48135], [0.91891, 0.28362, 0.51865], [0.1381, 0.26785, 0.81406], [0.8619, 0.73215, 0.18594], [0.20172, 0.47618, 0.061], [0.79828, 0.52382, 0.939], [0.34634, 0.8364, 0.1024], [0.65366, 0.1636, 0.8976], [0.38273, 0.01889, 0.35674], [0.61727, 0.98111, 0.64326], [0.47522, 0.36097, 0.37456], [0.52478, 0.63903, 0.62544]]}, "additives_sites": "One ordered arrangement, the lowest that the learned potential PET-MAD found on relaxing candidates. It also gave the starting volume.", "unused_percentage": "Where the design's additive is \"none\", nothing is added, and the percentage beside it has no effect.", "run_times": ["search of arrangements with the learned potential PET-MAD (40 atoms): 85 s on 16 vCPUs (AMD EPYC).", "r²SCAN relaxation of the cell (40 atoms): 914 s on 16 vCPUs (AMD EPYC).", "r²SCAN relaxation of the cell (40 atoms): 1,684 s on 60 vCPUs (Intel Xeon).", "r²SCAN bands in the DFT code (40 atoms): 126 s on 60 vCPUs (Intel Xeon)."]}